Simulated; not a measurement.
{"formula": "CrMnAl4", "space_group": "P4/mmm", "property": "electric field gradients and quadrupole couplings", "method": {"name": "r²SCAN", "program": "dft", "known_error": "In our tests on 74 crystals, none a known magnet or with a U, 83 quadrupole couplings lay typically 10% from the measured ones, but small ones can be far off, and in four salts with nearly degenerate d orbitals Fe's Mössbauer splittings were mostly 1.6 to 3 times too large."}, "notes": ["The gradients are for atoms at rest. Vzz is the tensor's principal value of largest size. A coupling is the size of eQVzz/h, for the isotope's tabulated quadrupole moment Q (Stone, IAEA, INDC(NDS)-0833, 2021). A site's number counts its element's sites in the structure's order.", "The gradients are those of the magnetic state, whose order, uneven filling of the orbitals or slight distortion can give a site a gradient or an asymmetry that the structure's symmetry forbids. Where it makes a site's atoms differ, the largest is given. An NQR line leaves out the hyperfine field of that order, which would split it.", "The remaining notes are on the crystal's structure and ground state.", "r²SCAN puts the magnetic metals Cr, Fe and Co too low in energy beside many of their compounds, so one that has been made can seem unstable, most of all where that element is among its competing phases.", "r²SCAN can give a metal moments that are too large, or that the real one lacks, and can choose the wrong order."], "caution": "Some of these results are doubtful; see the notes after them.", "values": {"sites": {"Cr": {"Vzz_1e21_V_per_m2": -0.04, "asymmetry": 0.0, "isotope": "53Cr", "quadrupole_coupling_size_MHz": 0.161, "highest_NQR_line_MHz": 0.081}, "Mn": {"Vzz_1e21_V_per_m2": 0.03}, "Al1": {"Vzz_1e21_V_per_m2": -0.52, "asymmetry": 0.0, "Vzz_axis": "along c (towards a neighbouring Al)", "isotope": "27Al", "quadrupole_coupling_size_MHz": 1.83, "highest_NQR_line_MHz": 0.549}, "Al2": {"Vzz_1e21_V_per_m2": -0.27, "asymmetry": 0.0, "Vzz_axis": "along c (towards a neighbouring Al)", "isotope": "27Al", "quadrupole_coupling_size_MHz": 0.946, "highest_NQR_line_MHz": 0.284}}}, "structure": {"cell": {"a": 3.066, "c": 8.983}, "sites": [["Cr", "1a", 0, 0, 0], ["Mn", "1d", 0.5, 0.5, 0.5], ["Al", "2g", 0, 0, 0.3403], ["Al", "2h", 0.5, 0.5, 0.1586]], "relaxed_in": "r²SCAN", "starting_structure": "a calculated one from the Open Quantum Materials Database"}, "ground_state": {"method": "r²SCAN", "program": "dft", "energy_above_hull_meV_per_atom": 65, "magnetic_order": "ferrimagnetic"}, "notes_on_the_results": {"notes": ["By Löwdin's projections, Al1's p orbital along the axis of Vzz holds 0.80 electrons, and the two across it 0.76 each on average; Al2's p orbital along the axis of Vzz holds 0.78 electrons, and the two across it 0.73 each on average. These counts move charge from anions to cations, so they compare only between sites with like neighbours, and to about 0.03 electron. In our tests an imbalance of under 0.2 electron followed the gradient poorly.", "At Cr and Mn, a coarser mesh of k-points may change the gradient by up to a quarter, or by 0.04 × 10²¹ V/m² where it is small.", "At Mn the asymmetry comes out as 0.00, and 55Mn's coupling and highest NQR line as 0.248 and 0.074 MHz. Only Vzz is given as a value, and it shows only that the gradient is near zero, since in a metal so small a one may be mostly the k-mesh's noise."]}, "run_times": {"this_property": ["r²SCAN single point with electric field gradients, 2 runs (6 atoms, spin-polarised): 16 s (2,250 k-points) and 17 s (4,704 k-points) on 16 vCPUs.", "r²SCAN single point (6 atoms, 1,014 k-points, spin-polarised): 56 s on 4 vCPUs (Intel Xeon).", "Together these used 13 vCPU-minutes."]}}